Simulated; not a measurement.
{"formula": "BaSrInSbO6", "space_group": "F-43m", "property": "spin–orbit splittings at the band edges", "method": {"name": "r²SCAN with spin–orbit coupling", "program": "dft", "known_error": "In our tests on 11 semiconductors with no atom heavier than tellurium, r²SCAN's split-off energies were typically 5% under the measured ones (in Carrier and Wei, arXiv:cond-mat/0403409), while its gaps are usually too narrow, and its spin splittings have had only one test against measurement (Sakano et al., arXiv:1205.3005)."}, "notes": ["The bands, and so the gap, were made self-consistent with spin–orbit coupling, with no atom moved.", "The remaining notes are on the crystal's structure and ground state.", "The gap of an oxide of Zn, Cd, In or tetravalent Sn in r²SCAN is often half the real one."], "values": {"r²SCAN_gap_without_the_coupling_eV": 1.93, "r²SCAN_gap_with_the_coupling_eV": 1.93, "valence_top_at": "Γ", "conduction_bottom_at": "Γ", "valence_split_off_energy_eV": 0.018, "valence_spin_splitting_meV": 0, "conduction_spin_splitting_meV": 0, "conduction_spin_splitting_coefficient_α_eV_Å": "under 0.05"}, "structure": {"cell": {"a": 8.221}, "sites": [["Ba", "4a", 0, 0, 0], ["Sr", "4b", 0.5, 0.5, 0.5], ["In", "4c", 0.25, 0.25, 0.25], ["Sb", "4d", 0.75, 0.75, 0.75], ["O", "24g", 0.5095, 0.25, 0.25]], "relaxed_in": "r²SCAN", "starting_structure": "a calculated one from the Materials Project"}, "ground_state": {"method": "r²SCAN", "program": "dft", "energy_above_hull_meV_per_atom": 24, "magnetic_order": "none"}, "notes_on_the_results": {"notes": ["Without the coupling, the valence edge at Γ is a threefold level. With it, the edge there is fourfold, counting spins, and a twofold level lies 18 meV lower, which is the split-off energy.", "Without the coupling, the conduction edge isn't a threefold level that lies clear of the other bands, so it gets no split-off energy.", "Spins at the valence edge: the band's two branches lie within 1 meV of each other. At Γ the level is fourfold, or nearly, so no one linear coefficient describes it.", "Spins at the conduction edge: the band's two branches lie within 1 meV of each other. Near Γ they have no splitting that is linear in k, or one with a coefficient under 0.05 eV Å."]}, "run_times": {"this_property": ["r²SCAN+SOC single point with band energies (10 atoms, 4×4×4 k-mesh, with a search for the band edges over many further k-points): 15 s on 16 vCPUs (AMD EPYC)."]}}